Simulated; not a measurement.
{"formula": "MgTiO3", "space_group": "R-3", "property": "the band gap in LAK, TASK, mTASK or HLE17, semilocal stand-ins for a hybrid", "method": {"name": "a meta-GGA made for gaps, starting from the crystal as relaxed in r²SCAN", "program": "VASP 6.6.1", "settings": {"functional": "mTASK"}, "run_in": "mTASK", "in_general": "Each meta-GGA is self-consistent on the ground state's structure and magnetic order, without spin–orbit coupling. In our tests against measured gaps, mean errors for s–p semiconductors and wide-gap insulators were: TASK +0.1 and −0.5 eV, mTASK +0.4 and +0.5, LAK −0.2 and −2.4, HLE17 −0.3 and −1.7, and r²SCAN −0.6 and −2.5. All were low for oxides with empty d shells, and TASK averaged −0.7 in oxides and fluorides. VASP gives the levels, and our own scripts find the band edges. Any check in GPAW calls Libxc through a wrapper of our own for LAK and HLE17, and makes some of its PAW files afresh."}, "values": {"band_gap_in_mTASK_in_eV": 4.8, "excess_of_the_least_direct_gap_over_the_band_gap_in_mTASK_in_eV": 0.02}, "structure": {"cell": {"a": 5.054, "c": 13.879}, "sites": [["Mg", "6c", 0, 0, 0.1454], ["Ti", "6c", 0, 0, 0.356], ["O", "18f", 0.0177, 0.3717, 0.92]], "relaxed_in": "r²SCAN", "starting_structure": "a measured one from the Crystallography Open Database"}, "notes_on_the_results": {"notes": ["Band gap in mTASK, by VASP, on the structure that r²SCAN gave: 4.80 eV, indirect, from a point near k = (0.43, −0.41, 0.37) to a point near k = (0.2, 0.33, 0.52). At their nearest, the two edges' k-points lie 0.28 Å⁻¹ apart. The least direct gap is 4.82 eV, at a point near k = (0.01, 0.44, 0.37). Here k is in the reciprocal axes of the conventional cell.", "Band gap in r²SCAN itself, by our DFT code in the ground state: 4.06 eV, indirect, from a point near k = (0.43, −0.41, 0.33) to a point near k = (0.17, 0.33, 0.46)."]}, "run_times": {"this_calculation": ["VASP, mTASK ground state and band-edge search (10 atoms, 98 k-points): 3.2 min on 16 vCPUs (AMD EPYC)."]}}